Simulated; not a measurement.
{"formula": "Zr4CuGe", "space_group": "I422", "property": "electric field gradients and quadrupole couplings", "method": {"name": "r²SCAN", "program": "dft", "known_error": "In our tests on 74 crystals, 83 quadrupole couplings of various elements lay typically 10% from the measured ones, and within 25% four times in five, though small ones can be far off."}, "notes": ["The gradients are for atoms at rest. Vzz is the tensor's principal value of largest size. A coupling is the size of eQVzz/h, for the isotope's tabulated quadrupole moment Q (Stone, IAEA, INDC(NDS)-0833, 2021)."], "caution": "Some of these results are doubtful; see the notes after them.", "structure": {"cell": {"a": 6.588, "c": 5.432}, "sites": [["Zr", "8j", 0.1566, 0.6566, 0.25], ["Cu", "2a", 0, 0, 0], ["Ge", "2b", 0, 0, 0.5]], "relaxed_in": "r²SCAN", "starting_structure": "a calculated one from the Alexandria database"}, "values": {"sites": {"Zr": {"Vzz_1e21_V_per_m2": 6.84, "asymmetry": 0.46, "isotope": "91Zr", "quadrupole_coupling_size_MHz": 29.1, "highest_NQR_line_MHz": 8.4}, "Cu": {"Vzz_1e21_V_per_m2": -1.32, "asymmetry": 0.0, "Vzz_axis": "along c (towards a neighbouring Ge)", "isotope": "63Cu", "quadrupole_coupling_size_MHz": 7.01, "highest_NQR_line_MHz": 3.5}, "Ge": {"Vzz_1e21_V_per_m2": 9.17, "asymmetry": 0.0, "isotope": "73Ge", "quadrupole_coupling_size_MHz": 43.5, "highest_NQR_line_MHz": 7.24}}}, "ground_state": {"method": "r²SCAN", "program": "dft", "energy_above_hull_meV_per_atom": 28, "magnetic_order": "none"}, "notes_on_the_results": {"notes": ["By Löwdin's projections, Cu's d orbitals hold 9.62 electrons, and dxy + dx²−y² − (dxz + dyz)/2 − dz² is −0.01, with z along the axis of Vzz. These counts move charge from anions to cations, so they compare only between sites with like neighbours, and to about 0.03 electron. A positive imbalance makes Vzz more positive, but uneven p orbitals, which aren't counted, often outweigh it.", "At Zr and Ge, a coarser mesh of k-points may change the gradient by up to a quarter, or by 0.04 × 10²¹ V/m² where it is small."]}, "run_times": {"this_property": ["r²SCAN single point with electric field gradients (6 atoms, 15×15×15 k-mesh): 20 s on 16 vCPUs (AMD EPYC).", "r²SCAN single point with electric field gradients (6 atoms, 12×12×12 k-mesh): 33 s on 4 vCPUs (AMD EPYC).", "r²SCAN single point (6 atoms, 9×9×9 k-mesh): 24 s on 4 vCPUs (AMD EPYC).", "Together these used 9.1 vCPU-minutes."]}}